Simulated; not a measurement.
{"formula": "La2Pd3CuAs4", "space_group": "P-4m2", "property": "Bader charges", "method": {"name": "r²SCAN, with Bader's analysis of the density", "program": "our DFT code", "known_error": "In our tests on over 100 crystals, our DFT code's and VASP's mean charges of an element differed by 0.01 e in the median, and by about 0.3 e at most, in perchlorates, where our DFT code's match a calculation with all the electrons."}, "notes": ["Sites are numbered by element in the order of the structure's list, and are given only where an element's atoms differ by 0.05 e or more.", "A Bader charge is not an oxidation state: in a salt it's usually smaller, and in an alloy it also counts how the atoms share the space.", "Our own script averages the atoms' charges, and gives any maximum of the density on a bond between two like atoms of a non-metal or metalloid to those atoms.", "Electrons between the atoms, as in an electride, count as an atom's unless the density has a maximum there."], "structure": {"cell": {"a": 4.445, "c": 9.855}, "sites": [["La", "2g", 0, 0.5, 0.2496], ["Pd", "1a", 0, 0, 0], ["Pd", "2g", 0, 0.5, 0.6183], ["Cu", "1b", 0.5, 0.5, 0], ["As", "1c", 0.5, 0.5, 0.5], ["As", "1d", 0, 0, 0.5], ["As", "2g", 0, 0.5, 0.8713]], "relaxed_in": "r²SCAN", "starting_structure": "a calculated one from the Alexandria database"}, "values": {"mean_charges_e": {"La": 1.64, "Pd": -0.47, "Cu": 0.09, "As": -0.49}, "charges_of_unlike_sites_e": {"As1": -0.31, "As2": -0.31, "As3": -0.67}, "mean_basin_volumes_Å3": {"La": 21.8, "Pd": 18.8, "Cu": 14.4, "As": 20.1}}, "ground_state": {"method": "r²SCAN", "program": "our DFT code", "energy_above_hull_meV_per_atom": 20, "magnetic_order": "none"}, "run_times": {"this_property": ["Our DFT code, r²SCAN single point with Bader charges (10 atoms, 486 k-points): 69 s on 4 vCPUs (AMD EPYC)."]}}